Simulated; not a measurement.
{"formula": "KCdAsCl6", "space_group": "P312", "property": "relaxed structure and formation energy", "method": {"name": "r²SCAN+rVV10", "program": "dft"}, "notes": ["A learned potential took the relaxation's first steps, and DFT finished it. No distortion of lower symmetry was looked for, except any that an order of spins or orbitals brings, so the crystal may be unstable against one.", "The hull is built from a list of measured and predicted phases of these elements, in the same method. Most of those were relaxed by a learned potential and then loosely by DFT, which in a few left the potential's cell as it was.", "The formation energy is relative to bcc K, hcp Cd, grey As and Cl₂ molecules.", "Our list of phases has no other structure of this formula, so none was compared.", "The gap of a halide in r²SCAN+rVV10 is typically 25 to 35% too narrow, by our tests."], "values": {"formation_energy_eV_per_atom": -1.348, "energy_above_hull_meV_per_atom": 65, "cohesive_energy_eV_per_atom": 2.81, "band_gap_eV": 3.73, "gap_is_direct": false, "least_direct_gap_eV": 3.76, "density_g_per_cm3": 2.87, "volume_Å3_per_atom": 28.22, "magnetic_order": "none", "dimensions_of_bonding": 3, "is_polar": false, "nearest_neighbours_Å": {"As–Cl": 2.51, "Cd–Cl": 2.62, "K–Cl": 3.08}, "neighbours": {"K": "6 Cl at 3.08 Å [KCl₆ octahedron, angles 88 to 94°]", "Cd": "6 Cl at 2.62 Å [CdCl₆ octahedron, angles 81 to 96°]", "As": "6 Cl at 2.51 Å [AsCl₆ octahedron, angles 85 to 96°]", "Cl": "1 As at 2.51 Å, 1 Cd at 2.62 Å (As–Cl–Cd 97°) and 1 K at 3.08 Å"}, "lowest_mixture_of_other_formulas": [{"formula": "KCdCl3", "space_group": "Pnma", "share_of_atoms": 0.556, "formation_energy_eV_per_atom": -1.818, "structure_is_from": "the Materials Project"}, {"formula": "AsCl3", "space_group": "P2_12_12_1", "share_of_atoms": 0.444, "formation_energy_eV_per_atom": -0.905, "structure_is_from": "the Materials Project"}], "energy_above_that_mixture_meV_per_atom": 65}, "structure": {"cell": {"a": 6.651, "c": 6.63}, "sites": [["K", "1a", 0, 0, 0], ["Cd", "1d", "1/3", "2/3", 0.5], ["As", "1f", "2/3", "1/3", 0.5], ["Cl", "6l", 0.3766, 0.0133, 0.2789]], "relaxed_in": "r²SCAN+rVV10", "before_relaxation": {"source": "a calculated one from the Alexandria database", "space_group": "P312", "cell": {"a": 6.76, "c": 6.959}, "sites": [["K", "1a", 0, 0, 0], ["Cd", "1d", "1/3", "2/3", 0.5], ["As", "1f", "2/3", "1/3", 0.5], ["Cl", "6l", 0.378, 0.0151, 0.2883]]}}, "notes_on_the_results": {"notes": ["Through its 6 Cl, Cd shares edges with 3 As. Through its 6 Cl, As shares edges with 3 Cd. That count leaves out K.", "No moments survive from a start with parallel spins.", "The band gap is indirect, from A to a point near k = (0.67, −0.33, 0.21). The least direct gap lies at a point near k = (0.67, −0.33, 0.21). Here k is in the reciprocal axes of the conventional cell."], "on_the_method": {"known_error": "On compounds with a large volume per atom in our tests, it missed measured formation enthalpies by 0.06 eV per atom and volumes by 1.7% on average. Its competing phases and elements may have used any of our builds. Put on one zero, their energies agreed within 0.13 meV per atom in nine of ten, but about one magnetic run in fifty ended in another state."}}, "run_times": {"relaxation_and_ground_state": ["The learned potential PET-MAD, first guess at the structure, which DFT may not use (9 atoms): 8 s on 4 vCPUs (Intel Xeon).", "r²SCAN+rVV10 single point, 2 runs (9 atoms): 14 s (192 k-points) and 20 s (4×4×4 k-mesh, spin-polarised) on 4 vCPUs (Intel Xeon).", "r²SCAN+rVV10 relaxation (9 atoms, 4×4×4 k-mesh, 7 steps): 22 s on 4 vCPUs (Intel Xeon).", "r²SCAN+rVV10 single point with band energies (9 atoms, 4×4×4 k-mesh, bands at 63 k-points): 9 s on 16 vCPUs (Intel Xeon).", "r²SCAN+rVV10 single point with band energies, 2 runs (9 atoms, 4×4×4 k-mesh): 13 s (bands at 24 k-points) and 16 s (bands at 33 k-points) on 4 vCPUs (Intel Xeon).", "Together these used 8.6 vCPU-minutes."]}}